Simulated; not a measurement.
{"material": "amorphous SiO₂/largely crystalline HfO₂ with an oxide layer of 75% Lu and 25% Al", "family": "dipole layers between amorphous silica and largely crystalline hafnia", "design": {"dopant": "Al", "codopant": "Lu", "share": 75}, "added_cations_1e14_per_cm2": {"Al": 1.81, "Lu": 5.44}, "method": "Learned potentials made this structure. NEP89 quenched the two films, and PET-MAD relaxed them, and then, with every mass set to 25 u, melted the middle of the stack at 5000 K, held it at 3200 K for 4.5 ps, cooled it to 1400 K in 9 ps and then to 100 K, and relaxed it. r²SCAN at 500 eV (PAW, Γ point, dipole correction) then relaxed it for up to 12 steps, towards 0.12 eV/Å. Atoms tagged 0 stayed where the potentials put them, and those tagged 2 moved as one body. The undoped stacks' and crystalline oxides' values were calculated beforehand in the DFT code, with the same PAW files. A threshold shift is the vacuum step of a blank, which is the same stack with a layer of HfO₂, less this stack's.", "check_against_measurements": "This method missed its check: for six elements, differences between mean shifts were 0.32 V off, where 0.25 was allowed and predicting no change gives 0.44. That supports a large change's direction, and not its size. The other quantities are unchecked. Measured with Al alone, in other stacks: +40 mV for each 10¹⁴/cm² (Suarez-Segovia et al., IEEE Electron Device Letters), and +0.12 V for 0.56 nm of its oxide (Zheng et al., IEEE Transactions on Electron Devices, 2022). No measured shift was compared for Lu.", "limits": "There is no silicon channel, gate metal or fixed charge, and the layer was put at the interface by hand. The potentials have no explicit long-range electrostatics. PET-MAD's energies favour large dipoles more than r²SCAN's do, so it probably exaggerates differences between layers. The slab's free faces can set its gap. The melt's height is fixed by an assumed volume for each oxide, which the added thickness mostly repeats.", "note": "This is one small glass. Its step scatters from glass to glass by 0.6 to 1.2 V, depending on the layer, so only the mean of many is a prediction. A state's shares are as the DFT code divides it among the atoms, and another division would give other shares.", "zero_of_the_shifts": "The blank only adds HfO₂ to HfO₂, which should shift nothing, yet its vacuum step lies 0.26 ± 0.05 V from that of the stack with no layer, for an unknown cause. So the zero of these shifts is unsure by about that much, and those from the blank were mostly more negative than the measured ones. This layer's mean shift is negative from the blank and positive from the stack with no layer, so the calculation doesn't show which way it moves a threshold.", "threshold_shift_of_all_cells_V": {"mean": -0.116, "standard_error": 0.075, "cells": 128, "mean_from_the_stack_with_no_layer": 0.149}, "r2SCAN": {"vacuum_step_hafnia_less_silica_eV": -1.113, "slab_gap_eV": 4.2, "highest_filled_state_shares": {"Si": 0.03, "O": 0.9, "Hf": 0.0, "Al": 0.0, "Lu": 0.06}, "lowest_empty_state_shares": {"Si": 0.0, "O": 0.45, "Hf": 0.55, "Al": 0.0, "Lu": 0.0}, "threshold_shift_V": -0.427, "largest_force_left_eV_per_angstrom": 0.059, "dopants": {"Al": {"effective_coordination_number": 3.91, "oxygen_bond_angstrom": 1.8, "share_of_its_oxygens_on_Si": 0.38, "share_of_its_oxygens_on_Hf": 0.62}, "Lu": {"effective_coordination_number": 5.03, "oxygen_bond_angstrom": 2.183, "share_of_its_oxygens_on_Si": 0.44, "share_of_its_oxygens_on_Hf": 0.59}}, "Si_O_Si_bridges": 41, "oxygens_on_one_Si": 14, "O_O_bonds": 0}, "structure_from_the_learned_potentials": {"cell_angstrom": [10.5, 10.5, 29.0], "elements": "Si O Si O O O O Si Si Si O Si Si O O O O O Si O O O Si Si O O Si O O Si Si O Si O O O O O Si O O Si O O O O O Si Si O O O O Si Si O O O O O O Si Si O O O O Si O Si O O O Hf Hf O Hf Hf O Hf Hf O O O O O O O O O Hf Hf Hf O O O O O O O Hf Hf Hf Hf O O O O Hf O O O Hf O O Hf O O O O O Hf O O O O O Hf O O O O Hf O Hf Hf Hf Hf O O O O O Hf O O O O Al Lu Lu O O Lu Al O O O O O Lu Lu O Lu", "tags": "11111001000011011001110101010110000100111000010100101100000111001011101122211121121121111122211112121112121211111212221211212212111211111211122111111111111111111111", "positions_angstrom": [[7.558, 6.77, 9.839], [7.516, 6.813, 15.83], [2.508, 6.672, 11.524], [2.243, 0.598, 10.087], [8.759, 8.464, 14.201], [4.228, 0.771, 5.95], [3.615, 0.023, 8.305], [0.017, 6.752, 10.075], [8.544, 1.323, 6.066], [1.654, 8.799, 6.57], [7.317, 7.693, 6.047], [6.32, 3.353, 6.102], [7.954, 3.853, 10.81], [6.841, 2.88, 10.177], [10.498, 6.438, 8.491], [7.468, 5.379, 10.636], [0.236, 5.353, 10.862], [3.289, 8.769, 6.401], [4.272, 9.977, 6.92], [6.5, 7.826, 10.525], [6.972, 9.969, 15.712], [6.619, 0.537, 13.176], [1.027, 1.058, 5.782], [5.617, 2.94, 9.132], [3.034, 5.487, 7.967], [4.575, 1.878, 9.789], [7.544, 6.204, 6.69], [9.03, 7.395, 10.238], [8.376, 9.32, 7.93], [3.872, 0.694, 10.665], [6.843, 0.785, 14.802], [3.107, 3.1, 7.076], [0.102, 6.146, 6.912], [7.594, 2.522, 5.518], [7.888, 10.376, 5.65], [3.802, 1.874, 17.192], [9.104, 5.886, 6.383], [1.35, 9.315, 8.112], [0.368, 3.82, 10.301], [7.385, 0.244, 10.0], [9.97, 0.258, 9.622], [2.081, 4.222, 7.612], [1.308, 1.248, 7.387], [0.946, 4.78, 6.604], [2.177, 1.953, 5.003], [0.852, 2.85, 11.452], [8.712, 1.345, 7.711], [4.904, 8.152, 10.498], [7.343, 9.203, 6.65], [6.665, 4.953, 6.11], [0.134, 1.612, 17.058], [1.139, 9.95, 5.523], [4.654, 9.741, 10.512], [3.959, 5.651, 9.248], [8.544, 0.18, 8.834], [5.803, 9.532, 7.042], [6.145, 2.661, 7.581], [0.892, 7.412, 6.262], [7.179, 6.339, 8.269], [1.311, 7.547, 10.769], [1.299, 3.724, 8.959], [7.653, 7.238, 14.204], [2.012, 0.276, 8.498], [4.918, 3.121, 5.265], [3.049, 5.464, 10.58], [10.025, 1.533, 5.421], [9.292, 3.487, 9.978], [7.496, 4.49, 13.655], [5.046, 4.465, 9.209], [3.613, 2.255, 5.776], [4.435, 7.215, 9.237], [8.284, 5.932, 13.466], [2.042, 9.702, 22.148], [9.048, 8.031, 23.278], [0.309, 5.594, 21.67], [0.348, 6.325, 19.651], [9.053, 2.709, 21.071], [9.746, 10.329, 14.168], [9.058, 4.605, 22.175], [1.868, 2.708, 17.021], [5.486, 8.093, 19.565], [7.299, 6.786, 23.406], [5.731, 4.332, 17.359], [7.204, 1.139, 20.871], [5.546, 1.639, 22.852], [3.708, 9.111, 19.867], [7.36, 6.287, 19.656], [2.254, 7.27, 17.797], [2.032, 4.53, 17.848], [3.546, 5.859, 15.516], [3.789, 0.303, 22.685], [7.29, 0.303, 22.696], [5.546, 8.039, 23.271], [3.796, 6.432, 19.766], [3.79, 3.704, 20.599], [1.991, 9.914, 18.006], [1.946, 1.838, 19.044], [3.801, 9.225, 23.988], [9.086, 1.758, 19.257], [9.049, 1.635, 22.868], [0.202, 0.509, 18.88], [8.984, 2.862, 16.46], [3.823, 0.557, 18.848], [3.809, 5.598, 21.668], [5.505, 1.967, 19.039], [2.048, 1.639, 22.85], [9.1, 7.145, 17.839], [2.037, 7.132, 21.471], [7.215, 5.747, 17.63], [3.78, 1.159, 20.832], [8.881, 4.523, 17.741], [5.537, 9.991, 18.431], [2.043, 2.706, 21.046], [5.559, 4.611, 22.165], [7.996, 3.875, 15.069], [0.288, 0.301, 22.695], [5.539, 7.131, 21.466], [3.798, 6.784, 23.409], [5.612, 7.085, 17.845], [0.294, 9.221, 23.997], [10.455, 9.472, 15.908], [7.267, 0.581, 18.908], [7.288, 9.224, 23.997], [0.986, 0.44, 13.507], [2.058, 4.609, 22.167], [0.299, 6.78, 23.415], [7.307, 3.678, 20.648], [7.314, 5.595, 21.668], [0.297, 3.683, 20.635], [7.345, 1.953, 17.314], [2.394, 2.87, 15.069], [5.547, 9.704, 22.136], [1.725, 8.66, 16.342], [0.294, 9.054, 19.808], [0.217, 5.644, 17.593], [9.032, 8.023, 19.638], [5.542, 2.725, 21.041], [2.045, 8.034, 23.277], [2.928, 9.578, 15.177], [7.292, 8.986, 19.931], [0.377, 1.105, 20.88], [9.051, 7.128, 21.47], [9.042, 9.698, 22.151], [2.066, 8.0, 19.622], [0.267, 4.034, 16.149], [2.332, 6.122, 13.013], [6.211, 7.671, 13.687], [0.739, 6.678, 15.917], [7.516, 0.316, 11.722], [8.464, 8.729, 16.459], [3.896, 5.686, 17.655], [5.915, 4.762, 13.57], [8.919, 9.896, 18.256], [4.631, 6.356, 13.758], [5.586, 2.498, 17.073], [5.673, 1.788, 15.325], [8.537, 1.282, 14.906], [8.048, 3.539, 12.402], [3.62, 0.997, 12.2], [9.136, 0.122, 12.261], [0.481, 0.84, 11.378], [3.083, 0.978, 14.223], [3.938, 7.568, 11.733], [1.724, 5.068, 14.789]]}, "structure_after_r2SCAN": {"cell_angstrom": [10.5, 10.5, 29.0], "elements": "Si O Si O O O O Si Si Si O Si Si O O O O O Si O O O Si Si O O Si O O Si Si O Si O O O O O Si O O Si O O O O O Si Si O O O O Si Si O O O O O O Si Si O O O O Si O Si O O O Hf Hf O Hf Hf O Hf Hf O O O O O O O O O Hf Hf Hf O O O O O O O Hf Hf Hf Hf O O O O Hf O O O Hf O O Hf O O O O O Hf O O O O O Hf O O O O Hf O Hf Hf Hf Hf O O O O O Hf O O O O Al Lu Lu O O Lu Al O O O O O Lu Lu O Lu", "tags": "11111001000011011001110101010110000100111000010100101100000111001011101122211121121121111122211112121112121211111212221211212212111211111211122111111111111111111111", "positions_angstrom": [[7.535, 6.782, 9.832], [7.293, 6.79, 15.58], [2.47, 6.741, 11.438], [2.238, 0.622, 10.079], [8.617, 8.471, 14.027], [4.228, 0.771, 5.95], [3.615, 0.023, 8.305], [-0.011, 6.786, 10.058], [8.544, 1.323, 6.066], [1.654, 8.799, 6.57], [7.317, 7.693, 6.047], [6.32, 3.353, 6.102], [7.934, 3.868, 10.766], [6.838, 2.887, 10.135], [10.498, 6.438, 8.491], [7.43, 5.395, 10.635], [0.241, 5.395, 10.85], [3.289, 8.769, 6.401], [4.272, 9.977, 6.92], [6.485, 7.866, 10.475], [6.693, 9.908, 15.609], [6.505, 0.415, 13.038], [1.027, 1.058, 5.782], [5.604, 2.968, 9.117], [3.034, 5.487, 7.967], [4.538, 1.928, 9.766], [7.544, 6.204, 6.69], [9.003, 7.412, 10.231], [8.376, 9.32, 7.93], [3.864, 0.741, 10.66], [6.665, 0.693, 14.653], [3.107, 3.1, 7.076], [0.102, 6.146, 6.912], [7.594, 2.522, 5.518], [7.888, 10.376, 5.65], [3.561, 1.739, 16.869], [9.104, 5.886, 6.383], [1.35, 9.315, 8.112], [0.341, 3.864, 10.272], [7.345, 0.239, 9.937], [9.966, 0.258, 9.618], [2.081, 4.222, 7.612], [1.308, 1.248, 7.387], [0.946, 4.78, 6.604], [2.177, 1.953, 5.003], [0.79, 2.895, 11.438], [8.712, 1.345, 7.711], [4.893, 8.202, 10.463], [7.343, 9.203, 6.65], [6.665, 4.953, 6.11], [-0.031, 1.506, 16.747], [1.139, 9.95, 5.523], [4.659, 9.794, 10.502], [3.972, 5.685, 9.227], [8.544, 0.18, 8.834], [5.803, 9.532, 7.042], [6.145, 2.661, 7.581], [0.892, 7.412, 6.262], [7.179, 6.339, 8.269], [1.28, 7.614, 10.694], [1.305, 3.734, 8.961], [7.557, 7.211, 13.967], [2.012, 0.276, 8.498], [4.918, 3.121, 5.265], [3.056, 5.508, 10.556], [10.025, 1.533, 5.421], [9.273, 3.569, 9.902], [7.43, 4.446, 13.567], [5.061, 4.504, 9.187], [3.613, 2.255, 5.776], [4.425, 7.257, 9.2], [8.249, 5.873, 13.356], [1.814, 9.653, 21.866], [8.82, 7.981, 22.996], [0.08, 5.545, 21.387], [0.14, 6.29, 19.374], [8.827, 2.66, 20.763], [9.687, 10.37, 14.089], [8.829, 4.555, 21.893], [1.643, 2.689, 16.786], [5.257, 8.039, 19.299], [7.07, 6.736, 23.124], [5.503, 4.267, 17.107], [7.026, 1.095, 20.572], [5.318, 1.589, 22.57], [3.484, 9.072, 19.643], [7.133, 6.236, 19.388], [2.142, 7.263, 17.546], [1.828, 4.501, 17.626], [3.384, 5.826, 15.324], [3.561, 0.254, 22.403], [7.062, 0.253, 22.414], [5.317, 7.99, 22.989], [3.584, 6.4, 19.511], [3.561, 3.664, 20.322], [1.787, 9.882, 17.785], [1.722, 1.813, 18.784], [3.572, 9.176, 23.706], [8.888, 1.827, 18.845], [8.82, 1.585, 22.586], [-0.022, 0.451, 18.596], [8.78, 2.762, 16.412], [3.564, 0.48, 18.6], [3.58, 5.548, 21.386], [5.229, 1.926, 18.769], [1.819, 1.589, 22.568], [8.87, 7.093, 17.585], [1.809, 7.082, 21.189], [6.999, 5.692, 17.354], [3.54, 1.119, 20.565], [8.662, 4.486, 17.579], [5.289, 9.941, 18.197], [1.817, 2.67, 20.776], [5.33, 4.562, 21.883], [7.828, 3.83, 15.008], [0.059, 0.251, 22.413], [5.31, 7.082, 21.183], [3.57, 6.734, 23.126], [5.412, 7.031, 17.587], [0.066, 9.171, 23.714], [10.3, 9.387, 15.771], [7.006, 0.507, 18.63], [7.059, 9.174, 23.714], [0.914, 0.502, 13.5], [1.829, 4.559, 21.884], [0.07, 6.73, 23.133], [7.071, 3.628, 20.369], [7.085, 5.546, 21.386], [0.073, 3.645, 20.355], [7.042, 1.868, 17.058], [2.263, 2.927, 14.881], [5.319, 9.654, 21.854], [1.593, 8.608, 16.109], [0.071, 9.01, 19.532], [-0.021, 5.588, 17.356], [8.805, 7.979, 19.377], [5.31, 2.684, 20.768], [1.816, 7.985, 22.994], [2.854, 9.541, 15.032], [7.06, 8.934, 19.659], [0.083, 1.064, 20.586], [8.823, 7.078, 21.188], [8.814, 9.649, 21.868], [1.85, 7.962, 19.364], [0.049, 3.962, 15.977], [2.251, 6.196, 12.915], [6.145, 7.615, 13.359], [0.553, 6.623, 15.717], [7.473, 0.228, 11.646], [8.268, 8.685, 16.226], [3.697, 5.628, 17.428], [5.85, 4.717, 13.427], [8.693, 9.878, 18.026], [4.551, 6.312, 13.614], [5.327, 2.442, 16.842], [5.415, 1.689, 15.063], [8.33, 1.206, 14.811], [8.039, 3.502, 12.345], [3.598, 1.054, 12.186], [9.093, 0.112, 12.189], [0.482, 0.869, 11.382], [3.218, 1.037, 14.26], [3.885, 7.634, 11.667], [1.559, 5.033, 14.585]]}, "run_times": ["melt and quench of 2 cells with the learned potential PET-MAD, 64 runs (164 atoms): 2,341 to 5,345 s each on 4 vCPUs (AMD EPYC, Intel Xeon).", "r²SCAN relaxation, 128 runs (164 atoms): 129 to 1,800 s each on 16 vCPUs (AMD EPYC, Intel Xeon).", "HSE06 single point, 4 runs (164 atoms): 453 to 1,175 s each on 16 vCPUs (AMD EPYC, Intel Xeon)."]}